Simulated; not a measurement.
{"formula": "YAc(CN2)3", "space_group": "R3", "property": "refractive index and optical absorption", "method": {"name": "r²SCAN by independent particles, moved to HSE06's gap, without excitons, local fields, phonons or spin–orbit coupling", "program": "dft", "known_error": "In our tests on 54 crystals with direct gaps over 1.2 eV, it missed the refractive index measured below the gap by 3% on average, while Abbe numbers were about a quarter too high, and absorption near the edge was often only half the measured."}, "notes": ["Local fields, which are strong in a molecule or a molecular ion, would lower the index most along its bonds, and can halve the birefringence.", "Coordinates of k are in the reciprocal axes of the conventional cell.", "The remaining notes are on the crystal's structure and ground state.", "The gap in r²SCAN is typically 20 to 30% too narrow, by our tests."], "structure": {"cell": {"a": 6.756, "c": 14.963}, "sites": [["Y", "3a", 0, 0, 0], ["Ac", "3a", 0, 0, 0.3639], ["C", "9b", 0.1042, 0.3624, 0.8396], ["N", "9b", 0.0019, 0.4975, 0.5799], ["N", "9b", 0.0153, 0.2844, 0.0991]], "relaxed_in": "r²SCAN", "starting_structure": "a calculated one from the Alexandria database"}, "values": {"refractive_index_at_long_wavelengths": 1.87, "electronic_permittivity": 3.49, "refractive_index_at_589_nm": 1.92, "refractive_index_at_589_nm_by_polarisation": {"across c": 1.73, "along c": 2.24}, "birefringence_at_long_wavelengths": 0.459, "birefringence_at_589_nm": 0.508, "abbe_number": 25, "onset_of_direct_absorption_at_1_per_μm_eV": 5.13, "onset_above_band_gap_eV": 0.18, "onset_of_direct_absorption_at_10_per_μm_eV": 5.19, "direct_absorption_at_589_nm_per_μm": 0, "efficiency_of_an_ideal_solar_cell_0.5_μm_thick_by_direct_absorption_percent": 0.0}, "ground_state": {"method": "r²SCAN", "program": "dft", "energy_above_hull_meV_per_atom": 58, "magnetic_order": "none"}, "notes_on_the_results": {"notes": ["Every transition is moved up by 0.78 eV, which makes the least direct gap 5.13 eV, as in HSE06. The band gap in HSE06 is 4.95 eV, and without phonons nothing is absorbed between the two.", "The transition across r²SCAN's least direct gap, at a point near k = (0.16, −0.1, 0.23), is weak: its Kane energy 2|p|²/m is 0.38 eV, as a mean over polarisations (0.11 across c and 0.92 along c). The first transition at that point whose mean Kane energy is 1 eV or more lies 0.37 eV higher. But absorption is strong just above that gap, so the transition across the least direct gap doesn't describe the edge.", "The polarisations' onsets lie close together: their spread, from where one reaches 1 per μm to where all do, is 0.01 eV.", "Up to 12 eV, the mean ε₂, smoothed by 0.1 eV, has peaks of 5.2 at 5.8 eV, 5.1 at 6.6 eV and 2.7 at 11.4 eV.", "The onsets share the error of HSE06's gap. In our tests on crystals other than halides to which it gave 4 to 6 eV, HSE06 missed 14 measured band gaps by 0.4 eV on average, nearly always too narrow, and 28 edges of absorption by as much, either way."]}, "run_times": {"this_property": ["HSE06 single point with band energies (11 atoms, 3×3×3 k-mesh, bands at 5 k-points): 33 s on 16 vCPUs (Intel Xeon).", "r²SCAN single point with independent-particle optics, 2 runs (11 atoms, 80 k-points): 26 s (1 k-point for the optics, 39 empty bands) and 11 min (57 empty bands, k·p interpolation between the k-points) on 4 vCPUs (Intel Xeon).", "Together these used 53 vCPU-minutes."]}}